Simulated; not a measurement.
{"property": "formation energy and charge levels of a defect in a 2D semiconductor or insulator", "host": "monolayer InSe (GaSe type)", "formula": "InSe", "defect": "an adatom of Si", "symbol": "Si_ad", "series": ["Adatoms on monolayer InSe, with what is put in changing", "Monolayers with Si as an adatom, with the host changing"], "method": "Plane-wave PAW DFT in our DFT code, on a free-standing monolayer that repeats only in its plane, with no symmetry and no vibrations. r²SCAN+rVV10 made 113 rough relaxations in a cell of 36 sites at one k-point, from different sites, remade bonds, random moves and net spins, and from the lowest neutral shapes among 120 relaxations in the learned potential PET-MAD and in another. r²SCAN+rVV10 relaxed the lowest few at each charge in the main cell of 144 sites at Γ, and HSE06, which has no dispersion here, relaxed the lowest few of those, and each charge's shape at the next. r²SCAN+rVV10 also tried HSE06's lowest. rev-vdW-DF2 relaxed only r²SCAN+rVV10's lowest, or failing that HSE06's. Each of these three functionals has its own lattice, which is held. Forces were brought under 0.025 eV/Å. The charges from −2 to +2 were tried. The screened hybrid is a single point on HSE06's structure. It is r²SCAN with a share of exact exchange that follows the sheet's calculated screening, from 14% at short range to 100% at long range. Spin–orbit coupling is only in the values that name it, which are single points with any moment along the normal. Each listed charge's lowest state in the main cell was tested by our DFT code's search for lower electronic states. A charged cell is corrected to a lone defect by our own form of the dielectric-slab correction (after Komsa and others, Phys. Rev. X 4, 031044), with r²SCAN+rVV10's static polarisabilities and the far atoms' potentials.", "lab_check_and_known_error": "This kind missed its lab check for levels, sites and ionisation energies, and passed it for the type of doping. The levels were measured by tunnelling in Mo and W dichalcogenides on substrates, while these sheets are free, and are themselves uncertain by 0.1 to 0.35 eV. With spin–orbit shifts added, HSE06's one-electron levels missed 21 measured depths by 0.30 eV on average (14% of the gap, against a mark of 10%), mostly by being shallower, and ordered 87% of clearly different pairs rightly. Its charge transition levels missed 12 by 0.29 eV (15%), the screened hybrid's by 0.27 (14%), and both ordered only 55% rightly. HSE06 had the measured type of doping in 24 of 26 cases, and the site, shape or spin in 10 of 14, some of them measured on thicker crystals, and two hosts' ionisation energies missed by 3% on average. Before doubtful measurements were set aside those were 25 of 29, 10 of 15 and, for three hosts, 6%. No formation energy was checked against a measurement. In r²SCAN+rVV10, and mostly in Mo and W dichalcogenides, a cell about twice as large moved formation energies and levels by 0.02 eV on average (under 1% of the mean energy or gap), though a shallow carrier's can move by 0.2. In that functional VASP repeated 49 formation energies to 0.02 eV on average (0.7% of their mean size), and 99 levels to under 0.01 eV (0.3% of the gap). In 59 cases from across this kind, a search with three times the starts found an HSE06 state that was over 0.1 eV lower (4% of a typical gap) at 10 of 195 charges, by up to 0.85 eV, though at none in a Mo or W dichalcogenide.", "definitions": "A defect counts as named while its guests stay near their sites and no other atom leaves its own by most of a bond. Other defects of the same atoms, such as swaps, weren't searched in full. Charge transition levels are thermodynamic, between the lowest shapes and spins found at each charge, and include the weakly screened energy of charging a sheet in vacuum. Of the band gaps, only the screened hybrid's and G₀W₀'s have that energy too, so a level just beyond another method's edge (a negative depth) can be inside a free sheet's gap. The screened hybrid's depths can be a few tenths of an eV too large, as its gap is mostly wider than G₀W₀'s and lacks spin–orbit coupling. A substrate or a dielectric would narrow the gap, and make donors and acceptors shallower. A carrier spreads over the cell if its mean weight on the outer half of the atoms is over 60% of that on all. A charge that is only such a carrier isn't counted, and a method that doesn't hold a charge has no value for its levels. A defect that is positive at mid-gap acts as a donor, and one that is negative as an acceptor, while a neutral one may still be a deep trap. There two charges are given where a level lies within 0.1 eV, and a neutral defect's spread carrier counts as given up. The screening length is 2π times the in-plane polarisability. One-electron levels are Kohn–Sham eigenvalues above that method's valence band, aligned by the far atoms with no charge correction. They're among the ten bands on either side of the last filled one, less those that spread over the cell. Without spin or spin–orbit coupling each holds two electrons. HSE06's solid reservoirs have r²SCAN+rVV10's cells, which are scaled to its own minimum unless they hold layers, chains or molecules. In a limit that is rich in one of the host's elements, the monolayer sets the other's, and no further compound is considered. A method in which the monolayer is unstable against its elements has no such limits. Heights count from the bent sheet, and nearest atoms are in Å from the defect's middle, with z along the normal. Moments are Hirshfeld's. A small v is a vacancy.", "notes": ["In HSE06 and r²SCAN+rVV10 neutral Si_ad is metastable, since the same atoms are lower as another defect, which is described at the end. No barrier between them was calculated, and no other neutral value is of that form.", "Si_ad(+2) is counted, in r²SCAN+rVV10 and the runs that start from it, with another shape. There: One Si lies 1.26 Å beyond the sheet's outer plane of atoms, in a hollow, with 3 Se at 2.53 Å. The sheet bends by 0.2 Å across the cell.", "At the charge -2 the atoms ended in HSE06 as another defect than when neutral, or didn't settle, so the levels and the stable charges leave it out."], "host_values": {"lattice_constants_Å": {"HSE06": [4.039], "r²SCAN+rVV10": [4.007], "rev-vdW-DF2": [4.049]}, "bonds_in_HSE06_Å": {"In–Se": [2.65], "In–In": [2.8]}, "band_gap_eV": {"HSE06": 2.27, "screened hybrid": 3.18, "r²SCAN+rVV10": 2.07, "rev-vdW-DF2": 1.46, "r²SCAN+rVV10 with spin–orbit coupling": 2.05, "G₀W₀ from r²SCAN, on HSE06's structure": 3.02}, "valence_band_from_the_vacuum_eV": {"HSE06": -6.43, "screened hybrid": -6.95, "r²SCAN+rVV10": -6.27, "rev-vdW-DF2": -6.16, "r²SCAN+rVV10 with spin–orbit coupling": -6.24}, "static_screening_length_in_r²SCAN+rVV10_Å": 40.1, "carriers_trapped_by_the_perfect_sheet": {"about": "In the same cells and methods, the sheet with no defect was searched for a pair of holes or of electrons that traps itself, from joined atoms and broken bonds, and in HSE06 for a single carrier, from a few distortions. A positive depth means that they are lower trapped than in the band, and a negative one that the state is metastable. No barrier to trapping was calculated, and none of this was checked against a measurement.", "states": [{"carriers": "a hole", "structure_in_HSE06": "No bond is made or broken. The largest moment is 0.09 μB, on Se.", "transition": "(+1/0)", "above_the_valence_band_eV": {"HSE06": -0.24, "screened hybrid": 0.2}}, {"carriers": "two holes", "structure_in_HSE06": "One In lies 1.09 Å outwards from a site of In, with 3 Se at 2.52 Å. One In lies 1.09 Å outwards from a site of In, with 3 Se at 2.52 Å. Those two sites are 2.80 Å apart, one above the other.", "transition": "(+2/0)", "above_the_valence_band_eV": {"HSE06": -0.41, "screened hybrid": -0.05, "r²SCAN+rVV10": -0.74}}]}, "formation_energy_eV_per_formula_unit": {"HSE06": -1.29, "r²SCAN+rVV10": -1.2, "rev-vdW-DF2": -0.89}}, "formation_energy_when_neutral_eV": {"caution": "Some of these results are doubtful; see the notes after them.", "from diamond-structure Si": {"HSE06": 3.25, "r²SCAN+rVV10": 3.36, "rev-vdW-DF2": 2.89}, "notes_on_the_results": {"caution": ["At the charge 0 the same atoms were 0.7 eV lower as another defect, in HSE06, which isn't counted."]}}, "energy_released_as_the_free_neutral_atom_joins_the_sheet_eV": {"HSE06": 1.33, "r²SCAN+rVV10": 1.45, "rev-vdW-DF2": 1.73}, "charge_with_the_Fermi_level_at_mid_gap": {"HSE06": "+1", "screened hybrid": "+1", "r²SCAN+rVV10": "+1", "rev-vdW-DF2": "+1 or 0"}, "charges_stable_within_the_gap": {"HSE06": [2, 1, 0, -1], "screened hybrid": [2, 1, 0, -1]}, "charge_transition_levels": [{"transition": "(+2/+1)", "caution": "Some of these results are doubtful; see the notes after them.", "from_the_vacuum_eV": {"HSE06": -5.96, "screened hybrid": -6.12, "r²SCAN+rVV10": -6.04, "rev-vdW-DF2": -5.94, "r²SCAN+rVV10 with spin–orbit coupling": -6.03}, "above_the_valence_band_eV": {"HSE06": 0.48, "screened hybrid": 0.82, "r²SCAN+rVV10": 0.23, "rev-vdW-DF2": 0.22, "r²SCAN+rVV10 with spin–orbit coupling": 0.21}, "below_the_conduction_band_eV": {"HSE06": 1.79, "screened hybrid": 2.36, "r²SCAN+rVV10": 1.84, "rev-vdW-DF2": 1.25, "r²SCAN+rVV10 with spin–orbit coupling": 1.84}, "notes_on_the_results": {"caution": ["At the charge +2, r²SCAN+rVV10 has another shape or spin than HSE06, and rev-vdW-DF2 starts from that."]}}, {"transition": "(+1/0)", "caution": "Some of these results are doubtful; see the notes after them.", "from_the_vacuum_eV": {"HSE06": -5.17, "screened hybrid": -5.21, "r²SCAN+rVV10": -5.12, "rev-vdW-DF2": -5.34, "r²SCAN+rVV10 with spin–orbit coupling": -5.13}, "above_the_valence_band_eV": {"HSE06": 1.26, "screened hybrid": 1.74, "r²SCAN+rVV10": 1.14, "rev-vdW-DF2": 0.82, "r²SCAN+rVV10 with spin–orbit coupling": 1.11}, "below_the_conduction_band_eV": {"HSE06": 1.0, "screened hybrid": 1.44, "r²SCAN+rVV10": 0.93, "rev-vdW-DF2": 0.65, "r²SCAN+rVV10 with spin–orbit coupling": 0.93}, "notes_on_the_results": {"caution": ["At the charge 0 the same atoms were 0.7 eV lower as another defect, in HSE06, which isn't counted."]}}, {"transition": "(0/-1)", "caution": "Some of these results are doubtful; see the notes after them.", "from_the_vacuum_eV": {"HSE06": -4.37, "screened hybrid": -4.47, "r²SCAN+rVV10": -4.49, "rev-vdW-DF2": -4.56, "r²SCAN+rVV10 with spin–orbit coupling": -4.49}, "above_the_valence_band_eV": {"HSE06": 2.06, "screened hybrid": 2.47, "r²SCAN+rVV10": 1.78, "rev-vdW-DF2": 1.59, "r²SCAN+rVV10 with spin–orbit coupling": 1.75}, "below_the_conduction_band_eV": {"HSE06": 0.21, "screened hybrid": 0.7, "r²SCAN+rVV10": 0.29, "rev-vdW-DF2": -0.13, "r²SCAN+rVV10 with spin–orbit coupling": 0.29}, "notes_on_the_results": {"caution": ["At the charge 0 the same atoms were 0.7 eV lower as another defect, in HSE06, which isn't counted. At the charge -1 the same atoms were 1.0 eV lower as another defect, in HSE06, which isn't counted."]}}], "agreement_of_the_methods": "HSE06, r²SCAN+rVV10 and rev-vdW-DF2 agree on the sign of the formation energy from the elements, and span 0.47 eV, or 14% of the largest. HSE06, screened hybrid, r²SCAN+rVV10 and rev-vdW-DF2 agree on its charge at mid-gap, though a level lies close to there. From the vacuum, the 4 functionals' (+2/+1) levels span 0.18 eV, or 8% of HSE06's gap. From the vacuum, the 4 functionals' (+1/0) levels span 0.22 eV, or 10% of HSE06's gap. From the vacuum, the 4 functionals' (0/-1) levels span 0.19 eV, or 8% of HSE06's gap.", "states": [{"charge": 2, "method": "HSE06", "net_spin_μB": 0, "structure": "One Si lies 1.34 Å beyond the sheet's outer plane of atoms, in line with a site of In along the normal, with 3 Se at 2.54 Å. The sheet bends by 0.2 Å across the cell.", "Bader_charges_e": ["Si +0.98"], "one_electron_levels_in_the_gap_eV": {"HSE06": ["2.19 (×2): empty, 46% on In, 32% on Se, 23% on Si"], "r²SCAN+rVV10 with spin–orbit coupling": ["1.58 (×2): empty", "1.77 (×4): empty"]}, "charge_correction_eV": 2.78, "nearest_atoms": ["Si 0.00 0.00 3.78", "Se -1.85 -1.07 2.40", "Se 0.00 2.13 2.39", "Se 1.84 -1.07 2.39", "In -0.01 -0.01 0.72"], "next_states_found": [{"higher_by_eV": {"HSE06": 0.02}, "net_spin_μB": 0, "structure": "One Si lies 1.26 Å beyond the sheet's outer plane of atoms, in a hollow, with 3 Se at 2.53 Å. The sheet bends by 0.1 Å across the cell."}]}, {"charge": 1, "method": "HSE06", "net_spin_μB": 1, "structure": "One Si lies 1.61 Å beyond the sheet's outer plane of atoms, bridging two atoms, with 2 Se at 2.52 Å.", "largest_moments_μB": ["Si 0.69"], "Bader_charges_e": ["Si +0.60"], "one_electron_levels_in_the_gap_eV": {"HSE06": ["0.86: up, filled, 66% on Si, 20% on Se, 14% on In"], "r²SCAN+rVV10 with spin–orbit coupling": ["0.89: filled"]}, "charge_correction_eV": 0.7, "nearest_atoms": ["Si 0.00 0.00 4.17", "Se 0.96 -1.62 2.50", "Se -0.93 1.65 2.50", "In -1.17 -0.66 1.13", "Se -3.05 -1.75 2.59", "Se 3.06 1.78 2.64"]}, {"charge": 0, "method": "HSE06", "net_spin_μB": 0, "structure": "One Se lies 0.64 Å outwards and 0.99 Å sideways from a site of Se, with 1 Si at 2.34 Å and 2 In at 2.70 Å. From it, that site's other neighbours are 1 In at 3.87 Å. One Si lies 1.08 Å outwards and 1.32 Å sideways from a site of Se, with 1 Se at 2.34 Å and 1 In at 2.58 Å.", "Bader_charges_e": ["Se -0.94", "Si +0.59"], "one_electron_levels_in_the_gap_eV": {"HSE06": ["0.64: filled, 36% on Si, 33% on In, 31% on Se"], "r²SCAN+rVV10 with spin–orbit coupling": ["0.00 (×2): filled", "0.65 (×2): filled", "1.87 (×2): empty"]}, "nearest_atoms": ["Se -1.00 -0.57 3.39", "Si 1.00 0.57 3.79", "In 1.90 1.09 1.42", "In -0.27 -2.44 1.59", "In -2.25 0.99 1.59", "Se 1.97 3.53 2.67", "Se 4.05 -0.06 2.67", "Se -4.38 -0.11 2.72", "Se -2.28 -3.74 2.72", "Se 1.87 -3.54 2.72", "Se -2.13 3.39 2.72"], "next_states_found": [{"higher_by_eV": {"HSE06": 0.06}, "net_spin_μB": 0, "structure": "One Se lies 0.86 Å outwards and 0.87 Å sideways from a site of Se, with 1 Si at 2.38 Å and 2 In at 2.68 and 2.75 Å. From it, that site's other neighbours are 1 In at 3.88 Å. One Si lies 1.44 Å beyond the sheet's outer plane of atoms, with 3 Se at 2.38, 2.48 and 2.66 Å. Of the host's atoms, these have drawn together: In–In from 4.04 to 2.89 Å. Of the host's atoms, these have drawn apart: In–Se from 2.65 to 3.24 Å."}, {"higher_by_eV": {"HSE06": 0.28}, "net_spin_μB": 0, "structure": "One Se lies 1.26 Å outwards and 0.97 Å sideways from a site of Se, with 1 Si at 2.22 Å and 1 In at 2.65 Å. From it, that site's other neighbours are 2 In at 3.84 Å. One Si lies 1.06 Å outwards and 1.23 Å sideways from a site of Se, with 1 Se at 2.22 Å and 2 In at 2.91 Å. Around a taken site of Se, In–In has closed from 4.04 to 3.34 Å."}]}, {"charge": -1, "method": "HSE06", "net_spin_μB": 1, "structure": "One Se lies 1.31 Å outwards and 1.17 Å sideways from a site of Se, with 1 Si at 2.27 Å and 1 In at 2.58 Å. From it, that site's other neighbours are 2 In at 3.87 Å. One Si lies 0.91 Å outwards and 1.06 Å sideways from a site of Se, with 1 Se at 2.27 Å and 2 In at 2.72 Å. Around a taken site of Se, In–In has closed from 4.04 to 3.53 Å. The sheet bends by 0.2 Å across the cell.", "largest_moments_μB": ["Se 0.23", "Si 0.20", "In 0.13", "In 0.12"], "Bader_charges_e": ["Se -0.94", "Si +0.42"], "one_electron_levels_in_the_gap_eV": {"HSE06": ["0.07 (×2): up, filled, 65% on Se, 34% on In", "0.11: up, filled, 66% on Se, 34% on In", "0.92: up, filled, 36% on In, 35% on Si, 29% on Se", "1.07: up, filled, 46% on Se, 33% on In, 22% on Si", "0.08 (×2): down, filled, 65% on Se, 34% on In", "0.13: down, filled, 65% on Se, 34% on In", "1.02: down, filled, 36% on In, 35% on Si, 29% on Se", "1.96: down, empty, 45% on Se, 39% on In, 16% on Si"], "r²SCAN+rVV10 with spin–orbit coupling": ["0.08 (×3): filled", "0.11 (×2): filled", "0.13: filled", "0.90: filled", "0.97: filled", "1.09: filled", "1.66: empty"]}, "charge_correction_eV": 0.7, "nearest_atoms": ["Se 0.98 0.57 4.15", "Si -0.95 -0.55 3.72", "In -0.19 -2.14 1.65", "In -1.95 0.91 1.65", "In 2.07 1.19 1.89", "Se -4.24 -0.07 2.72", "Se -2.18 -3.64 2.71", "Se 2.11 3.71 2.77", "Se 4.27 -0.03 2.77", "Se -2.03 3.42 2.75", "Se 1.95 -3.47 2.74"]}], "lowest_neutral_shapes_of_the_search": [{"method": "r²SCAN+rVV10, roughly, in the small cell", "above_the_lowest_eV": 0.0, "net_spin_μB": 0, "structure": "One Si lies 1.44 Å beyond the sheet's outer plane of atoms, in a hollow, with 3 Se at 2.41, 2.51 and 2.62 Å. Of the host's atoms, these have drawn together: In–In from 4.01 to 2.89 Å. Of the host's atoms, these have drawn apart: In–Se from 2.64 to 3.13 Å and In–Se from 2.64 to 3.61 Å."}, {"method": "r²SCAN+rVV10, roughly, in the small cell", "above_the_lowest_eV": 0.14, "net_spin_μB": 0, "structure": "One Se lies 0.78 Å outwards and 1.03 Å sideways from a site of Se, with 1 Si at 2.31 Å and 2 In at 2.72 Å. From it, that site's other neighbours are 1 In at 3.84 Å. One Si lies 1.11 Å outwards and 1.26 Å sideways from a site of Se, with 1 Se at 2.31 Å and 1 In at 2.59 Å."}, {"method": "r²SCAN+rVV10, roughly, in the small cell", "above_the_lowest_eV": 0.19, "net_spin_μB": 0, "structure": "One Se lies 1.34 Å outwards and 1.04 Å sideways from a site of Se, with 1 Si at 2.23 Å and 1 In at 2.64 Å. From it, that site's other neighbours are 2 In at 3.88 and 3.92 Å. One Si lies 1.05 Å outwards and 1.17 Å sideways from a site of Se, with 1 Se at 2.23 Å and 2 In at 2.90 and 2.93 Å. Around a taken site of Se, In–In has closed from 4.01 to 3.35 Å."}, {"method": "r²SCAN+rVV10, roughly, in the small cell", "above_the_lowest_eV": 0.36, "net_spin_μB": 0, "structure": "One Se lies 1.10 Å outwards and 0.89 Å sideways from a site of Se, with 1 Si at 2.30 Å and 2 In at 2.68 and 3.11 Å. From it, that site's other neighbours are 1 In at 3.81 Å. One Si lies 1.45 Å beyond the sheet's outer plane of atoms, bridging two atoms, with 2 Se at 2.30 and 2.45 Å. Around a taken site of Se, In–In has closed from 4.01 to 3.36 Å. Of the host's atoms, these have drawn together: In–In from 4.01 to 2.96 Å. Of the host's atoms, these have drawn apart: In–Se from 2.64 to 3.15 Å."}], "the_same_neutral_atoms_as_another_defect": {"lower_by_eV": {"HSE06": 0.66, "r²SCAN+rVV10": 0.68}, "method": "HSE06", "net_spin_μB": 0, "structure": "One Se lies 1.36 Å outwards and 0.96 Å sideways from a site of Se, with 1 Si at 2.18 Å and 1 In at 2.75 Å. From it, that site's other neighbours are 2 In at 4.14 Å. One Si lies 0.33 Å inwards and 0.37 Å sideways from a site of Se, with 1 Se at 2.18 Å and 3 In at 2.58 (×2) and 2.90 Å. The sheet bends by 0.2 Å across the cell."}, "run_times": ["r²SCAN+rVV10 single point in our DFT code (36 atoms): 12 s on 4 vCPUs (AMD EPYC).", "r²SCAN+rVV10 rough relaxations of the search, up to eight in turn, in our DFT code, 21 runs (37 atoms): 75 to 2,092 s each on 4 vCPUs (AMD EPYC 9755).", "relaxations with a learned potential, and not DFT (37 atoms): 3 s on one shared H100.", "relaxations with the learned potential PET-MAD, and not DFT (37 atoms): 133 s on 16 vCPUs (AMD EPYC).", "r²SCAN+rVV10 single point in our DFT code, 7 runs (144 to 145 atoms): 79 to 299 s each on 16 vCPUs (AMD EPYC, AMD EPYC 9755, Intel Xeon 6975P-C).", "r²SCAN+rVV10 relaxation in our DFT code, 12 runs (145 atoms): 257 to 1,593 s each on 16 vCPUs (AMD EPYC 9755, Intel Xeon 6975P-C, Intel Xeon Platinum 8375C, Intel Xeon Platinum 8488C).", "HSE06 single point in our DFT code (144 atoms): 15 s on one H200.", "HSE06 relaxation in our DFT code, 19 runs (145 atoms): 16 to 122 s each on one H100.", "r²SCAN+rVV10 relaxation in our DFT code, in which at least one calculation stopped for want of memory (145 atoms): 573 s on 16 vCPUs (AMD EPYC 9755).", "r²SCAN+rVV10 relaxation in our DFT code (145 atoms): 27 s on one H100.", "r²SCAN+rVV10 search for a lower electronic state in our DFT code, 8 runs (145 atoms): 430 to 925 s each on 16 vCPUs (AMD EPYC 9755, Intel Xeon 6975P-C, Intel Xeon Platinum 8375C).", "HSE06 search for a lower electronic state in our DFT code, 8 runs (145 atoms): 49 to 82 s each on one H100.", "screened hybrid single point in our DFT code (144 atoms): 53 s on one H200.", "screened hybrid single point with a search for a lower electronic state in our DFT code, 5 runs (145 atoms): 77 to 189 s each on one H100.", "rev-vdW-DF2 single point in our DFT code (144 atoms): 48 s on 16 vCPUs (AMD EPYC).", "rev-vdW-DF2 relaxation with a search for a lower electronic state in our DFT code, 5 runs (145 atoms): 176 to 636 s each on 16 vCPUs (AMD EPYC 9755, Intel Xeon 6975P-C, Intel Xeon Platinum 8259CL).", "r²SCAN+rVV10 spin–orbit single point in our DFT code (144 atoms): 18 s on one H200.", "r²SCAN+rVV10 spin–orbit single point with a search for a lower electronic state in our DFT code, 5 runs (145 atoms): 18 to 57 s each on one H100."]}